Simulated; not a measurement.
{"material": "amorphous La₀.₉Ga₀.₁O₁.₅ on SiGe", "family": "amorphous insulators on silicon, germanium and other cubic channels", "design": {"channel": "SiGe", "host": "La", "guest": "Ga", "share": 0.1, "nitrogen": 0}, "what": "one periodic stack of partly crystallised La₀.₉Ga₀.₁O₁.₅ and SiGe(001), with two interfaces", "formula": "Ga4La38Ge44O79Si44", "method": "A stack is periodic, with two abrupt interfaces on SiGe(001), and has no native oxide, interlayer, hydrogen or fixed charge. The insulator has just enough extra anions to take the electrons of the faces' cut bonds. The channel is an unstrained, ordered cell of eight atoms, and not a random alloy. The insulator was melted and quenched between the faces by the learned potential PET-MAD, with every mass set to 25 u, under restraints that keep the channel whole, its back bonds free of anions, the anions apart and the film unpolarised. Then r²SCAN relaxed it for up to about eight steps at one k-point, with the channel's inner planes held, and lined up the two sides by the potentials at their atoms. The insulator's edges are medians over 6 cells of the glass alone, which PET-MAD quenched and r²SCAN relaxed. They are from PBE0 with 1/ε∞ of exact exchange, in one snapshot of PET-MAD's zero-point and 300 K vibrations. The channel's edges are HSE06's at r²SCAN's lattice, with the valence edge raised as spin–orbit coupling raises r²SCAN's. The code is our DFT code, but for the channel's lattice and spin–orbit shift and the glass's ε∞, which are VASP's.", "check_against_measurements": {"summary": "This method failed its check, against internal photoemission from one group on 12 channels and photoemission from seven groups on silicon. Between channels, a change in the insulator's conduction edge over the channel's valence edge was 0.68 eV off (root mean square), where 0.5 was allowed and predicting no change gives 0.70. A change of insulator was 0.69 eV off for electrons, against 0.64, and 0.87 for holes, against 0.92. Without silica, both were about twice as far off as predicting no change. Against internal photoemission, the conduction edges of insulators other than silica lay 0.5 eV too low on silicon, on average, and 0.5 eV too high on germanium. Barriers for holes were 0.7 eV too high on average, and Al₂O₃'s and HfO₂'s on silicon 0.9 to 2.3 eV too high. Nine of the alloy channels weren't compared, SiGe among them. The channel's gap, which the barrier for electrons subtracts, is unchecked, as are the density, the permittivity and the bonds.", "properties": {}}, "caveats": ["The potential feels no long-range field, and it sets where the ions near the interface end up, and so the interface's dipole. Melting eight pairs again in r²SCAN moved their mean barriers by up to 0.7 eV, and the standard errors leave that out.", "A stack has a gap if r²SCAN gives it over 0.3 eV at its one k-point. The others are averaged in, and the mean is unsound if they are the majority.", "By our own rule, a cell is partly crystallised if its cations' strongest Bragg peak is over half a perfect crystal's. Glassy ones have 0.15 to 0.4 of it, and some lie between.", "The hybrid's gaps of these glasses can miss those of real films by about 2 eV either way. Silica's is 9.9 eV against a measured 8.9 (Afanas'ev and Stesmans, 2000)."], "this_stack": {"electron_barrier_ev": 1.506, "hole_barrier_ev": 2.823, "r2scan_gap_at_one_k_point_ev": 0.722}, "mean_of_all_stacks": {"electron_barrier_ev": 2.172, "hole_barrier_ev": 2.157, "percent_with_a_gap": 90.0}, "partly_crystallised": true, "strongest_bragg_peak_of_the_cations": 0.564, "mean_atom_of_the_channel_faces": {"bonds_to_insulator_anions": 2.0, "bonds_to_insulator_cations": 0.0, "bonds_along_the_face": 0.0, "share_with_under_four_bonds": 0.062}, "largest_force_left_ev_angstrom": 0.29, "quench_ps": 13.8, "structure_from_learned_potential": {"lattice_angstrom": [[11.106, 0.0, 0.0], [0.0, 11.106, 0.0], [0.0, 0.0, 32.556]], "sites_fractional": [["Si", 0.0242, 0.0222, 0.428], ["Ge", 0.2291, 0.2423, 0.4214], ["Si", 0.0294, 0.5203, 0.4265], ["Ge", 0.244, 0.7389, 0.4352], ["Si", 0.5067, 0.0232, 0.4293], ["Ge", 0.7323, 0.2216, 0.4268], ["Si", 0.5209, 0.5218, 0.425], ["Ge", 0.7463, 0.7325, 0.419], ["Si", 0.1169, 0.3806, 0.3803], ["Ge", 0.3805, 0.1279, 0.3824], ["Si", 0.1268, 0.8708, 0.3878], ["Ge", 0.3757, 0.6317, 0.3851], ["Si", 0.6205, 0.3712, 0.3855], ["Ge", 0.8831, 0.1212, 0.3835], ["Si", 0.6125, 0.8777, 0.3858], ["Ge", 0.8931, 0.6216, 0.3805], ["Si", 0.9995, 0.2499, 0.3402], ["Ge", 0.2475, 0.9977, 0.3427], ["Si", 0.0087, 0.7556, 0.3408], ["Ge", 0.2512, 0.5031, 0.3413], ["Si", 0.5036, 0.252, 0.3406], ["Ge", 0.7454, 0.9987, 0.3426], ["Si", 0.5014, 0.7504, 0.3414], ["Ge", 0.7494, 0.4969, 0.3422], ["Si", 0.1223, 0.125, 0.2985], ["Ge", 0.3778, 0.375, 0.2985], ["Si", 0.1223, 0.625, 0.2985], ["Ge", 0.3778, 0.875, 0.2985], ["Si", 0.6223, 0.125, 0.2985], ["Ge", 0.8778, 0.375, 0.2985], ["Si", 0.6223, 0.625, 0.2985], ["Ge", 0.8778, 0.875, 0.2985], ["Si", 0.0027, 0.0, 0.2559], ["Ge", 0.2472, 0.25, 0.2559], ["Si", 0.0027, 0.5, 0.2559], ["Ge", 0.2472, 0.75, 0.2559], ["Si", 0.5027, 0.0, 0.2559], ["Ge", 0.7472, 0.25, 0.2559], ["Si", 0.5027, 0.5, 0.2559], ["Ge", 0.7472, 0.75, 0.2559], ["Si", 0.1223, 0.375, 0.2132], ["Ge", 0.3778, 0.125, 0.2132], ["Si", 0.1223, 0.875, 0.2132], ["Ge", 0.3778, 0.625, 0.2132], ["Si", 0.6223, 0.375, 0.2132], ["Ge", 0.8778, 0.125, 0.2132], ["Si", 0.6223, 0.875, 0.2132], ["Ge", 0.8778, 0.625, 0.2132], ["Si", 0.0027, 0.25, 0.1706], ["Ge", 0.2472, 0.0, 0.1706], ["Si", 0.0027, 0.75, 0.1706], ["Ge", 0.2472, 0.5, 0.1706], ["Si", 0.5027, 0.25, 0.1706], ["Ge", 0.7472, 0.0, 0.1706], ["Si", 0.5027, 0.75, 0.1706], ["Ge", 0.7472, 0.5, 0.1706], ["Si", 0.1223, 0.125, 0.1279], ["Ge", 0.3778, 0.375, 0.1279], ["Si", 0.1223, 0.625, 0.1279], ["Ge", 0.3778, 0.875, 0.1279], ["Si", 0.6223, 0.125, 0.1279], ["Ge", 0.8778, 0.375, 0.1279], ["Si", 0.6223, 0.625, 0.1279], ["Ge", 0.8778, 0.875, 0.1279], ["Si", 0.0076, 0.9983, 0.084], ["Ge", 0.2498, 0.2464, 0.0822], ["Si", 0.0118, 0.4941, 0.0837], ["Ge", 0.2503, 0.7426, 0.0843], ["Si", 0.5067, 0.0033, 0.0844], ["Ge", 0.7472, 0.2468, 0.0843], ["Si", 0.5103, 0.4956, 0.0846], ["Ge", 0.7516, 0.746, 0.0832], ["Si", 0.1273, 0.3713, 0.0371], ["Ge", 0.3903, 0.1278, 0.0379], ["Si", 0.1293, 0.8705, 0.0409], ["Ge", 0.3913, 0.6227, 0.0424], ["Si", 0.6223, 0.3663, 0.0391], ["Ge", 0.8863, 0.1308, 0.0423], ["Si", 0.6312, 0.8819, 0.0427], ["Ge", 0.8745, 0.602, 0.0402], ["Si", 0.9901, 0.2585, 0.9959], ["Ge", 0.2832, 0.9708, 0.0006], ["Si", 0.0074, 0.7945, 0.9872], ["Ge", 0.2786, 0.4872, 0.9964], ["Si", 0.4907, 0.2701, 0.9932], ["Ge", 0.7724, 0.9946, 0.9977], ["Si", 0.5045, 0.7655, 0.003], ["Ge", 0.7738, 0.4557, 0.9945], ["O", 0.7676, 0.7094, 0.7437], ["La", 0.2885, 0.4971, 0.5101], ["O", 0.5834, 0.7281, 0.6837], ["O", 0.0143, 0.4516, 0.8808], ["O", 0.8103, 0.7914, 0.8945], ["O", 0.2566, 0.4395, 0.7995], ["O", 0.9086, 0.2551, 0.5925], ["O", 0.23, 0.9577, 0.5455], ["O", 0.192, 0.2731, 0.8746], ["O", 0.0913, 0.4796, 0.5483], ["O", 0.6777, 0.0264, 0.6395], ["O", 0.5802, 0.7094, 0.9653], ["O", 0.0284, 0.7884, 0.7867], ["La", 0.5267, 0.5168, 0.9304], ["O", 0.3545, 0.9111, 0.8727], ["La", 0.9068, 0.6132, 0.9116], ["O", 0.4867, 0.1364, 0.5707], ["O", 0.6266, 0.1012, 0.4407], ["La", 0.398, 0.8062, 0.7158], ["O", 0.8063, 0.4841, 0.5478], ["O", 0.7519, 0.308, 0.6885], ["La", 0.6071, 0.8524, 0.9039], ["O", 0.0846, 0.0455, 0.781], ["O", 0.3988, 0.8532, 0.982], ["La", 0.7173, 0.8772, 0.7035], ["La", 0.812, 0.7888, 0.8123], ["La", 0.3226, 0.1593, 0.52], ["La", 0.2916, 0.4622, 0.7159], ["O", 0.2182, 0.6808, 0.8509], ["O", 0.7646, 0.261, 0.8859], ["O", 0.6367, 0.6131, 0.4334], ["La", 0.9523, 0.308, 0.7154], ["La", 0.7841, 0.4088, 0.6211], ["O", 0.8728, 0.9798, 0.8441], ["Ga", 0.9184, 0.0699, 0.8001], ["O", 0.896, 0.3577, 0.9745], ["O", 0.9447, 0.9766, 0.5629], ["La", 0.2796, 0.7787, 0.9203], ["O", 0.8758, 0.6033, 0.8382], ["La", 0.1861, 0.8952, 0.8235], ["O", 0.1357, 0.0841, 0.615], ["La", 0.7886, 0.9197, 0.5098], ["O", 0.9107, 0.8695, 0.6717], ["La", 0.9814, 0.2561, 0.8938], ["O", 0.5594, 0.0618, 0.8827], ["O", 0.0361, 0.1773, 0.9577], ["La", 0.4418, 0.6749, 0.8214], ["La", 0.2368, 0.4717, 0.8782], ["O", 0.0573, 0.7833, 0.939], ["La", 0.9828, 0.6407, 0.6745], ["O", 0.4683, 0.6863, 0.8937], ["La", 0.8051, 0.4091, 0.8226], ["O", 0.2736, 0.34, 0.6491], ["O", 0.595, 0.8291, 0.5009], ["La", 0.2285, 0.1413, 0.6783], ["O", 0.4556, 0.8875, 0.5989], ["O", 0.7408, 0.5156, 0.944], ["O", 0.961, 0.4538, 0.4624], ["O", 0.446, 0.441, 0.8703], ["Ga", 0.0934, 0.0468, 0.5592], ["O", 0.9436, 0.2311, 0.8125], ["O", 0.1288, 0.122, 0.4396], ["O", 0.8397, 0.9885, 0.7574], ["La", 0.4499, 0.3141, 0.6121], ["La", 0.9432, 0.6465, 0.5661], ["O", 0.6006, 0.1912, 0.7839], ["La", 0.2303, 0.8496, 0.62], ["O", 0.4354, 0.6465, 0.5435], ["O", 0.9923, 0.4253, 0.6578], ["O", 0.8065, 0.7459, 0.4685], ["O", 0.1427, 0.6015, 0.4438], ["O", 0.0085, 0.1163, 0.6884], ["La", 0.1686, 0.234, 0.8008], ["O", 0.6018, 0.8161, 0.8313], ["O", 0.1158, 0.0314, 0.8737], ["La", 0.9254, 0.3276, 0.5171], ["O", 0.5544, 0.2332, 0.9499], ["La", 0.4741, 0.3415, 0.8044], ["O", 0.7449, 0.034, 0.943], ["O", 0.1368, 0.6015, 0.7252], ["O", 0.2267, 0.924, 0.6882], ["O", 0.3929, 0.3742, 0.9764], ["La", 0.033, 0.9235, 0.7253], ["Ga", 0.6612, 0.16, 0.9123], ["La", 0.1149, 0.3374, 0.5994], ["O", 0.5753, 0.4744, 0.6244], ["O", 0.5418, 0.97, 0.7328], ["O", 0.9194, 0.4548, 0.7659], ["La", 0.0709, 0.5864, 0.7929], ["O", 0.2733, 0.5598, 0.9464], ["La", 0.4116, 0.8491, 0.5229], ["O", 0.6277, 0.4903, 0.7967], ["La", 0.513, 0.0061, 0.8073], ["O", 0.894, 0.8887, 0.9814], ["O", 0.174, 0.2864, 0.7297], ["La", 0.6328, 0.5528, 0.7283], ["La", 0.8955, 0.0592, 0.6283], ["O", 0.7823, 0.2516, 0.4759], ["O", 0.8371, 0.6052, 0.6274], ["O", 0.9492, 0.9751, 0.4662], ["La", 0.5933, 0.1831, 0.7125], ["O", 0.4774, 0.3557, 0.7285], ["O", 0.9563, 0.6579, 0.9934], ["La", 0.9472, 0.9587, 0.9094], ["O", 0.4204, 0.0048, 0.4686], ["O", 0.3489, 0.7034, 0.6503], ["Ga", 0.5236, 0.0344, 0.6155], ["O", 0.4746, 0.4919, 0.4706], ["La", 0.5256, 0.6796, 0.6178], ["La", 0.6551, 0.6251, 0.5114], ["O", 0.361, 0.8451, 0.7863], ["O", 0.0799, 0.7097, 0.6176], ["O", 0.3509, 0.1425, 0.8187], ["O", 0.1154, 0.1971, 0.5363], ["O", 0.2783, 0.3068, 0.4683], ["O", 0.3237, 0.3472, 0.5567], ["O", 0.4433, 0.1323, 0.6561], ["La", 0.3162, 0.1075, 0.8956], ["O", 0.4412, 0.6167, 0.7475], ["O", 0.7766, 0.7521, 0.5504], ["O", 0.238, 0.9865, 0.949]]}, "structure_after_r2scan": {"lattice_angstrom": [[11.106, 0.0, 0.0], [0.0, 11.106, 0.0], [0.0, 0.0, 32.556]], "sites_fractional": [["Si", 0.0249, 0.0226, 0.4291], ["Ge", 0.2241, 0.2442, 0.4205], ["Si", 0.0237, 0.5191, 0.4254], ["Ge", 0.2386, 0.7381, 0.435], ["Si", 0.5007, 0.0236, 0.4296], ["Ge", 0.7262, 0.2175, 0.4284], ["Si", 0.5167, 0.5225, 0.4261], ["Ge", 0.739, 0.7343, 0.4194], ["Si", 0.1121, 0.3798, 0.3798], ["Ge", 0.3778, 0.1316, 0.3826], ["Si", 0.1233, 0.8716, 0.3882], ["Ge", 0.3728, 0.63, 0.3852], ["Si", 0.6164, 0.3692, 0.3873], ["Ge", 0.8807, 0.1221, 0.3851], ["Si", 0.6056, 0.8762, 0.3864], ["Ge", 0.8881, 0.6265, 0.3813], ["Si", 0.9961, 0.2478, 0.34], ["Ge", 0.2464, 0.9967, 0.3428], ["Si", 0.0074, 0.7559, 0.3406], ["Ge", 0.2494, 0.5012, 0.3411], ["Si", 0.5028, 0.2522, 0.3404], ["Ge", 0.7434, 0.9971, 0.3432], ["Si", 0.4987, 0.7482, 0.3411], ["Ge", 0.7477, 0.4953, 0.343], ["Si", 0.1223, 0.125, 0.2985], ["Ge", 0.3778, 0.375, 0.2985], ["Si", 0.1223, 0.625, 0.2985], ["Ge", 0.3778, 0.875, 0.2985], ["Si", 0.6223, 0.125, 0.2985], ["Ge", 0.8778, 0.375, 0.2985], ["Si", 0.6223, 0.625, 0.2985], ["Ge", 0.8778, 0.875, 0.2985], ["Si", 0.0027, 0.0, 0.2559], ["Ge", 0.2472, 0.25, 0.2559], ["Si", 0.0027, 0.5, 0.2559], ["Ge", 0.2472, 0.75, 0.2559], ["Si", 0.5027, 0.0, 0.2559], ["Ge", 0.7472, 0.25, 0.2559], ["Si", 0.5027, 0.5, 0.2559], ["Ge", 0.7472, 0.75, 0.2559], ["Si", 0.1223, 0.375, 0.2132], ["Ge", 0.3778, 0.125, 0.2132], ["Si", 0.1223, 0.875, 0.2132], ["Ge", 0.3778, 0.625, 0.2132], ["Si", 0.6223, 0.375, 0.2132], ["Ge", 0.8778, 0.125, 0.2132], ["Si", 0.6223, 0.875, 0.2132], ["Ge", 0.8778, 0.625, 0.2132], ["Si", 0.0027, 0.25, 0.1706], ["Ge", 0.2472, 0.0, 0.1706], ["Si", 0.0027, 0.75, 0.1706], ["Ge", 0.2472, 0.5, 0.1706], ["Si", 0.5027, 0.25, 0.1706], ["Ge", 0.7472, 0.0, 0.1706], ["Si", 0.5027, 0.75, 0.1706], ["Ge", 0.7472, 0.5, 0.1706], ["Si", 0.1223, 0.125, 0.1279], ["Ge", 0.3778, 0.375, 0.1279], ["Si", 0.1223, 0.625, 0.1279], ["Ge", 0.3778, 0.875, 0.1279], ["Si", 0.6223, 0.125, 0.1279], ["Ge", 0.8778, 0.375, 0.1279], ["Si", 0.6223, 0.625, 0.1279], ["Ge", 0.8778, 0.875, 0.1279], ["Si", 0.0036, 1.0, 0.0851], ["Ge", 0.2461, 0.2498, 0.0832], ["Si", 0.0076, 0.4969, 0.0843], ["Ge", 0.2457, 0.7479, 0.0848], ["Si", 0.5039, 0.0044, 0.0854], ["Ge", 0.7446, 0.249, 0.0866], ["Si", 0.505, 0.5, 0.0859], ["Ge", 0.7466, 0.7511, 0.0835], ["Si", 0.1207, 0.3726, 0.0377], ["Ge", 0.3826, 0.1267, 0.041], ["Si", 0.1212, 0.8748, 0.0412], ["Ge", 0.3844, 0.6264, 0.0442], ["Si", 0.6147, 0.3657, 0.0434], ["Ge", 0.8762, 0.1282, 0.0452], ["Si", 0.6201, 0.8814, 0.0419], ["Ge", 0.8638, 0.603, 0.0432], ["Si", 0.976, 0.2565, 0.9998], ["Ge", 0.2752, 0.9782, 0.0018], ["Si", 0.9909, 0.7982, 0.99], ["Ge", 0.2717, 0.4923, 0.9995], ["Si", 0.4806, 0.2715, 0.9984], ["Ge", 0.7592, 0.0004, 0.9993], ["Si", 0.488, 0.7678, 0.0021], ["Ge", 0.759, 0.459, 0.9994], ["O", 0.7486, 0.7092, 0.741], ["La", 0.2716, 0.5071, 0.5069], ["O", 0.5551, 0.7402, 0.6831], ["O", 0.008, 0.4758, 0.8967], ["O", 0.7813, 0.7984, 0.8965], ["O", 0.23, 0.4564, 0.8075], ["O", 0.8815, 0.2756, 0.5938], ["O", 0.208, 0.9726, 0.5452], ["O", 0.1545, 0.274, 0.8763], ["O", 0.0752, 0.5003, 0.5466], ["O", 0.6535, 0.0517, 0.6428], ["O", 0.5571, 0.7157, 0.9629], ["O", 0.0105, 0.796, 0.7804], ["La", 0.5046, 0.5169, 0.9286], ["O", 0.3645, 0.9223, 0.8722], ["La", 0.8755, 0.6251, 0.9141], ["O", 0.4606, 0.1405, 0.5713], ["O", 0.6272, 0.0901, 0.4426], ["La", 0.3737, 0.8226, 0.7137], ["O", 0.7863, 0.5029, 0.5478], ["O", 0.7301, 0.3684, 0.699], ["La", 0.5758, 0.8597, 0.8996], ["O", 0.0532, 0.0669, 0.7835], ["O", 0.3765, 0.8526, 0.9847], ["La", 0.6911, 0.886, 0.7024], ["La", 0.7903, 0.7819, 0.8093], ["La", 0.3007, 0.169, 0.518], ["La", 0.2699, 0.4865, 0.7068], ["O", 0.1982, 0.698, 0.8503], ["O", 0.7341, 0.2907, 0.891], ["O", 0.633, 0.6131, 0.4346], ["La", 0.9484, 0.3512, 0.7107], ["La", 0.7657, 0.4396, 0.62], ["O", 0.8768, 0.9554, 0.8428], ["Ga", 0.8895, 0.0716, 0.8038], ["O", 0.8778, 0.3563, 0.9814], ["O", 0.9167, 0.999, 0.561], ["La", 0.251, 0.8064, 0.9146], ["O", 0.8498, 0.5931, 0.839], ["La", 0.1595, 0.9049, 0.8184], ["O", 0.1089, 0.0881, 0.6147], ["La", 0.7717, 0.9385, 0.5053], ["O", 0.8845, 0.8933, 0.6718], ["La", 0.9509, 0.2845, 0.9015], ["O", 0.5469, 0.0779, 0.8834], ["O", 0.0133, 0.177, 0.9603], ["La", 0.4171, 0.6886, 0.8178], ["La", 0.2171, 0.48, 0.8809], ["O", 0.0381, 0.7885, 0.9425], ["La", 0.9643, 0.6721, 0.6699], ["O", 0.4486, 0.6788, 0.8896], ["La", 0.7694, 0.399, 0.8205], ["O", 0.2528, 0.3543, 0.6462], ["O", 0.5726, 0.8423, 0.5003], ["La", 0.2091, 0.1606, 0.6782], ["O", 0.4275, 0.8986, 0.6062], ["O", 0.7207, 0.5175, 0.9507], ["O", 0.9515, 0.4531, 0.461], ["O", 0.4176, 0.4081, 0.8762], ["Ga", 0.0685, 0.0603, 0.5572], ["O", 0.9082, 0.2155, 0.8314], ["O", 0.1305, 0.1219, 0.4417], ["O", 0.8062, 0.9996, 0.7604], ["La", 0.43, 0.3234, 0.6098], ["La", 0.9257, 0.6698, 0.561], ["O", 0.5794, 0.2121, 0.784], ["La", 0.206, 0.8776, 0.6187], ["O", 0.4153, 0.6611, 0.5451], ["O", 0.9754, 0.4566, 0.6507], ["O", 0.7932, 0.754, 0.4696], ["O", 0.1366, 0.5985, 0.4451], ["O", 0.9797, 0.1494, 0.688], ["La", 0.1219, 0.2611, 0.8015], ["O", 0.5848, 0.8278, 0.8279], ["O", 0.1184, 0.9651, 0.8833], ["La", 0.9033, 0.3407, 0.5171], ["O", 0.5406, 0.2358, 0.9551], ["La", 0.4379, 0.355, 0.8016], ["O", 0.732, 0.0496, 0.9466], ["O", 0.0834, 0.5711, 0.7239], ["O", 0.1987, 0.9419, 0.6896], ["O", 0.3859, 0.3784, 0.9839], ["La", 0.0019, 0.9561, 0.7243], ["Ga", 0.6429, 0.1739, 0.9147], ["La", 0.0959, 0.3578, 0.5959], ["O", 0.551, 0.4849, 0.6301], ["O", 0.5221, 0.9888, 0.7318], ["O", 0.9443, 0.4095, 0.781], ["La", 0.0512, 0.5913, 0.7933], ["O", 0.2725, 0.5602, 0.9497], ["La", 0.3887, 0.8594, 0.5207], ["O", 0.5978, 0.5001, 0.7961], ["La", 0.4929, 0.0196, 0.8042], ["O", 0.8785, 0.8928, 0.9853], ["O", 0.164, 0.3018, 0.7295], ["La", 0.6035, 0.555, 0.7234], ["La", 0.8716, 0.079, 0.6262], ["O", 0.7695, 0.2404, 0.4793], ["O", 0.8176, 0.6335, 0.6258], ["O", 0.9523, 0.9766, 0.4683], ["La", 0.5788, 0.2066, 0.7121], ["O", 0.4522, 0.3696, 0.726], ["O", 0.9415, 0.6622, 0.9974], ["La", 0.9276, 0.9604, 0.9096], ["O", 0.409, 0.0162, 0.4685], ["O", 0.3095, 0.6976, 0.6553], ["Ga", 0.5, 0.0473, 0.6176], ["O", 0.4675, 0.5006, 0.4721], ["La", 0.4829, 0.684, 0.618], ["La", 0.6353, 0.6436, 0.5116], ["O", 0.3419, 0.8601, 0.7846], ["O", 0.058, 0.7415, 0.6123], ["O", 0.322, 0.1545, 0.8184], ["O", 0.0914, 0.2121, 0.5363], ["O", 0.269, 0.3156, 0.4672], ["O", 0.3042, 0.357, 0.5552], ["O", 0.421, 0.1497, 0.6571], ["La", 0.314, 0.1265, 0.8912], ["O", 0.4031, 0.6271, 0.7457], ["O", 0.7577, 0.775, 0.5493], ["O", 0.2495, 0.0167, 0.9508]]}, "definitions": "The barrier for holes is the channel's valence edge less the insulator's, and that for electrons is the insulator's conduction edge less the channel's. By our own rule, the glass's valence edge passes over one filled level for every 20 anions, which in oxides usually puts it 0.2 to 0.7 eV under the highest, and with nitrogen can put it further. Its conduction edge passes over up to as many empty levels that are spread over fewer than ten atoms.", "run_times": ["r²SCAN and HSE06 on the channel's crystal in our DFT code (8 atoms): 40 s on 16 vCPUs (AMD EPYC).", "melt, quench and vibrations of the glass with PET-MAD, 6 runs (95 atoms): 1,772 to 2,278 s each on 4 vCPUs (AMD EPYC, Intel Xeon).", "r²SCAN relaxation of the glass in our DFT code, 6 runs (95 atoms): 140 to 1,035 s each on 16 vCPUs (AMD EPYC).", "levels of the glass in our DFT code, once with HSE06 and twice with dielectric-dependent PBE0, 6 runs (95 atoms): 300 to 562 s each on 16 vCPUs (AMD EPYC, Intel Xeon).", "melt and quench of the insulator on the channel with PET-MAD, 10 runs (209 atoms): 500 to 1,359 s each on 16 vCPUs (AMD EPYC, Intel Xeon).", "r²SCAN relaxation of the stack in our DFT code, 10 runs (209 atoms): 167 to 677 s each on 16 vCPUs (AMD EPYC, Intel Xeon)."]}